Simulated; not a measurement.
{"formula": "Sr2CaTeO6", "space_group": "R-3", "property": "lattice thermal conductivity", "of": {"temperature_K": 300}, "method": {"name": "the phonons' Boltzmann equation with three-phonon, four-phonon and isotope scattering, and wave-like tunnelling between branches, on forces from r²SCAN", "program": "The DFT code, phono3py 4.13 and FourPhonon 1.3, with our own scripts for the force constants", "known_error": "In our tests near 300 K, some in PBEsol, crystals that were too anharmonic for this method or had imaginary modes came out at 0.3 to 4 times the measured value."}, "notes": ["The crystal is taken as perfectly ordered, and any mixing of its elements on one kind of site, as in a solid solution, would usually lower the conductivity, and greatly if their masses differ widely.", "Wavevectors q are in the reciprocal axes of the conventional cell.", "The values leave out spin–orbit coupling.", "The remaining notes are on the crystal's structure and ground state.", "The gap in r²SCAN is typically 20 to 30% too narrow, by our tests."], "caution": "Some of these results are doubtful; see the notes after them.", "structure": {"cell": {"a": 5.869, "c": 14.03}, "sites": [["Sr", "6c", 0, 0, 0.2542], ["Ca", "3a", 0, 0, 0], ["Te", "3b", 0, 0, 0.5], ["O", "18f", 0.0339, 0.4475, 0.2457]], "relaxed_in": "r²SCAN", "starting_structure": "a calculated one from the Open Quantum Materials Database"}, "values": {"conductivity_W_per_m_K": null}, "ground_state": {"method": "r²SCAN", "program": "dft", "energy_above_hull_meV_per_atom": 7, "magnetic_order": "none"}, "notes_on_the_results": {"notes": ["The conductivity isn't settled, since at 300 K the calculated widths of its phonons are on average 11.4% of their frequencies, and we trust this perturbation theory only up to 8%. Without four-phonon scattering, whose calculated rates are unsure once they are so high, the mean width would be 5.2%. The fitted force constants give no imaginary phonon.", "The solution itself came to 0.86 W/(m K), as a mean over directions. That and the figures below may be far off, and count as no values. In our tests, crystals that were too anharmonic mostly came out at 0.4 to 0.9 times their measured conductivities, but CuI at 4 times. The force constants were fitted to the forces in 142 randomly displaced supercells, with Born charges found by perturbation theory with r²SCAN.", "By direction, the solution came to 0.89 W/(m K) in the plane of a and b, and 0.81 along c.", "The heat capacity is 2.35 MJ/(m³ K). In displacements as large as classical thermal motion's, the cubic forces are 14% of the harmonic ones. The strongest bonds set that figure, which says little of a loosely held atom. Over all the modes, most of which carry little heat, the phonons' widths are on average 11.4% of their frequencies, and would be 5.2% without four-phonon scattering. Four-phonon collisions make 35% of the scattering of those that carry the heat.", "Half of the heat is carried by phonons below 156 cm⁻¹, and nine tenths below 457, in a spectrum that reaches 748 and whose widest gap runs from 482 to 607. Half is carried by free paths of over 0.76 nm, in modes that hold 14% of the heat capacity. Half is carried by phonons that are faster than 1.5 km/s, and half by those that live longer than 0.53 ps. These medians follow whichever modes still carry the heat, so more scattering can raise them.", "By frequency, in steps of 50 cm⁻¹ from zero, the shares of the heat are 11, 22, 16, 9, 2, 15, 1, 5, 6 and 8%, with 5% above 500. By branch, counted from the lowest at each wavevector, the first 6 carry 5, 11, 7, 5, 6 and 5%, and the other 24 together 61%.", "These are the 8 modes with the largest shares of the heat on this mesh of 1,215 wavevectors, each with its number of equivalent wavevectors, its frequency, speed and lifetime, and their joint share: branch 2 at q = (1/9, 0, 0), ×6, 23 cm⁻¹, 3.9 km/s, 2.5 ps, 2.6%; branch 2 at q = (1/9, 0, 1/5), ×6, 29 cm⁻¹, 3.5 km/s, 1.3 ps, 0.8%; branch 3 at q = (0, 0, 2/5), ×2, 57 cm⁻¹, 5.7 km/s, 1.6 ps, 0.7%; branch 2 at q = (1/9, 0, 2/5), ×6, 41 cm⁻¹, 3.5 km/s, 1.2 ps, 0.6%; branch 2 at q = (0, 1/9, 1/5), ×6, 23 cm⁻¹, 3.6 km/s, 0.70 ps, 0.5%; branch 3 at q = (0, 0, 1/5), ×2, 29 cm⁻¹, 6.0 km/s, 0.87 ps, 0.4%; branch 5 at q = (0, 1/9, 2/5), ×6, 76 cm⁻¹, 4.4 km/s, 0.52 ps, 0.4%; branch 2 at q = (0, 1/9, 3/5), ×6, 53 cm⁻¹, 3.2 km/s, 1.00 ps, 0.4%. The modes nearest Γ also stand for the longer waves that the mesh misses, so their shares, and those of the lowest frequencies, depend on the mesh. The four-phonon rates are sampled at random, so the lifetime and share of a mode that is scattered mostly that way can be far off.", "It would be 50% higher without four-phonon scattering, the same with one isotope of each element, and 1% lower by relaxation times, which treat every collision as resisting the flow. Tunnelling between modes gives 49% of it, or 0.42 W/(m K), which is left out of the shares of the heat above. In grains of 100 nm, whose walls scatter every phonon, it is 0.86 W/(m K), or 100% as much. That includes 0.42 W/(m K) of tunnelling, which was calculated again with the walls' scattering added to the modes' widths. Of the heat in those grains, tunnelling aside, half is carried below 157 cm⁻¹ and nine tenths below 457, and the lowest three branches carry 23%. With tunnelling, the conductivity within such a grain is 0.89 W/(m K) along a, 0.89 along b and 0.80 along c. Tunnelling isn't calculated again for the mean values without four-phonon scattering and with one isotope of each element, but is held at 0.42 W/(m K).", "By the fitted force constants, the lowest optical mode at Γ is 44 cm⁻¹, with 80% of its kinetic energy on O and 20% on Sr; and the lowest mode of the waves that double the cell, at q = (0, 1/2, 1), is 57 cm⁻¹, with 62% of its kinetic energy on Sr and 38% on O. A mode can be low because its atoms are heavy, so these shares needn't show which atom is held most loosely.", "At 300 K its phonons are strongly damped. Heat then also shifts their frequencies, which is left out, and can change the value by a third or more.", "A separate calculation of its harmonic spectrum, by frozen waves, found no imaginary mode at its own wavevectors.", "The remaining notes are on the crystal's structure and ground state.", "The crystal lies 7 meV per atom above another structure of this formula, a measured one (COD 1536761) in space group P2_1/c."]}, "run_times": {"this_property": ["Drawing of randomly displaced supercells: 1 s on 4 vCPUs (Intel Xeon).", "r²SCAN single point, 98 runs: from 11 s (30 atoms, 9 k-points) to 32 s (40 atoms, 12 k-points) on 4 vCPUs (AMD EPYC), summing to 31 min.", "r²SCAN single point, 48 runs (50 atoms): from 7 s (2×2×2 k-mesh) to 12 s (9 k-points) on 16 vCPUs, summing to 7.2 min.", "r²SCAN DFPT permittivity and Born charges with their ground state (10 atoms, 4×4×4 k-mesh, further k-points of its own for the field's response): 9 s on 16 vCPUs (AMD EPYC).", "phono3py and FourPhonon, phonon Boltzmann transport with three-phonon scattering and randomly sampled four-phonon processes, after a fit of force constants to given forces (10 atoms, 1,215 three-phonon q-points): 4.6 min on 16 vCPUs (AMD EPYC).", "Together these used 5.3 vCPU-hours."]}}